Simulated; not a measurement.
{"formula": "VSe2", "space_group": "P-3m1", "property": "a first look at the phonon spectrum and its stability", "method": {"name": "harmonic phonons in a learned potential, starting from the crystal as relaxed in r²SCAN+rVV10", "program": "the learned potential PET-OMat", "settings": {"potential": "PET-OMat"}, "run_in": "PET-OMat", "by_quantity": ["highest phonon at Γ without LO–TO splitting: PET-OMat, harmonic, on a structure that the potential relaxed and DFT didn't"], "in_general": "The potential, and not DFT, relaxes the crystal. Force constants come from moving each atom in a supercell. A potential has no electric fields or spins, so the LO–TO splitting is missing. In PET-MAD, 14 of 217 non-magnetic crystals known at room temperature have imaginary modes, and nine in ten of the stable ones' entropies lie within 8% of measured ones (CRC Handbook; Robie and Hemingway, 1995). The potential gives the forces, and no DFT is run. Our own scripts relax the crystal, and find the force constants and frequencies at the calculated wavevectors. phonopy interpolates, and the scripts sum over its modes.", "caveats": ["PET-OMat learned no dispersion forces, so the low modes that move whole layers, chains or molecules are unsure.", "The ground state's runs didn't search the filling of the open d or f shell, so a state of lower energy, perhaps with a gap, may have been missed."]}, "notes": ["Dispersion: every mode's frequency in cm⁻¹ along three lines from Γ, in the reciprocal axes of the conventional cell, up to the wave that doubles the primitive cell. A point with * is interpolated."], "caution": "Some of these results are doubtful; see the notes after them.", "values": {"has_no_imaginary_phonon_by_a_learned_potential": false, "lowest_optical_phonon_at_Γ_(negative_if_imaginary)_by_a_learned_potential_in_cm⁻¹": 138, "highest_phonon_at_Γ_without_the_LO_shift_by_a_learned_potential_in_cm⁻¹": 335, "lowest_phonon_among_the_waves_that_double_the_cell_(negative_if_imaginary)_by_a_learned_potential_in_cm⁻¹": -20, "most_imaginary_phonon_(negative_or_0_if_there_is_none)_by_a_learned_potential_in_cm⁻¹": -20, "top_of_the_phonon_spectrum_by_a_learned_potential_in_cm⁻¹": 335, "mean_phonon_frequency_by_a_learned_potential_in_cm⁻¹": null, "ratio_of_the_lowest_phonon_gap's_upper_edge_to_its_lower_(1_if_there_is_no_gap)_by_a_learned_potential": null, "zero-point_energy_by_a_learned_potential_in_meV_per_atom": null, "vibrational_entropy_at_298_K_by_a_learned_potential_in_J/(K·mol_of_atoms)": null, "harmonic_heat_capacity_at_298_K_by_a_learned_potential_in_J/(K·mol_of_atoms)": null}, "structure": {"cell": {"a": 3.407, "c": 6.127}, "sites": [["V", "1a", 0, 0, 0], ["Se", "2d", "1/3", "2/3", 0.2498]], "relaxed_in": "r²SCAN+rVV10", "starting_structure": "a calculated one from the Materials Project"}, "notes_on_the_results": {"notes": ["Harmonic phonons in the learned potential PET-OMat, which learned PBE, from moving each atom in a supercell at least 18 Å across. The potential itself relaxed the crystal, to 23.54 Å³ per atom (15% more than in r²SCAN+rVV10, with c 19% longer), and every value here is for that structure, which DFT didn't relax. PET-OMat learned no dispersion forces, so the low modes that move whole layers, chains or molecules are unsure. PET-OMat takes no spins as input, and learned mostly from parallel ones.", "Structure as PET-OMat, and not DFT, relaxed it: {\"group\": \"P-3m1\", \"cell\": {\"a\": 3.348, \"c\": 7.274}, \"sites\": [[\"V\", \"1a\", 0, 0, 0], [\"Se\", \"2d\", \"1/3\", \"2/3\", 0.2173]]} Neighbours: V has 6 Se at 2.50 Å and 6 V at 3.35 Å [VSe₆ octahedron, angles 84 to 96°]. Se has 3 V at 2.50 Å.", "Stability: there are imaginary modes at 1 of the 14 wavevectors that were calculated. The lowest mode is 20i cm⁻¹ at A. It has 76% of its kinetic energy on Se and 24% on V, and moves the atoms mostly along c. So in this potential the crystal would distort at 0 K. A potential can invent such a mode, and only DFT can settle it.", "At Γ the optical modes are at 138 (×2), 163 (×2), 203 and 335 cm⁻¹. No mode elsewhere is higher.", "On the zone's boundary, where a wave doubles the cell, the lowest mode at each point is 20i cm⁻¹ at A, 105 cm⁻¹ at M and 106 cm⁻¹ at L.", "The following don't count as values, since they need every mode to be real. With every imaginary mode, which is 0.4% of all, taken as a real one of the same size, the sums over the zone give a mean frequency of 156 cm⁻¹, a zero-point energy of 29.1 meV per atom, and at 298 K an entropy of 35.8 and a heat capacity of 23.6 J/(K·mol of atoms). The lowest gap in the spectrum runs from 122 to 135 cm⁻¹.", "Along (ζ, 0, 0), ζ = 0: 0 (×3), 138 (×2), 163 (×2), 203, 335; ζ = 1/24*: 2i, 13, 19, 138, 139, 160, 162, 205, 334; ζ = 1/8*: 16, 38, 46, 138, 147, 152, 160, 213, 326; ζ = 1/4*: 54, 57, 70, 136, 158, 163, 167, 223, 301; ζ = 3/8*: 90, 95, 98, 135, 156, 179, 186, 226, 280; ζ = 1/2: 105, 112, 122, 138, 150, 176, 193, 223, 280.", "Along (ζ, ζ, 0), ζ = 0: as above; ζ = 1/6: 60, 68, 77, 145, 152, 166, 170, 230, 291; ζ = 1/4*: 76, 104, 106, 158, 159, 180, 193, 241, 255; ζ = 1/3: 99 (×2), 118, 167 (×2), 182, 226 (×2), 233; ζ = 1/2: 105, 112, 122, 138, 150, 176, 193, 223, 280.", "Along (0, 0, ζ), ζ = 0: as above; ζ = 1/8*: 8i, 3i (×2), 138 (×2), 163 (×2), 204, 335; ζ = 1/4*: 14i, 5i (×2), 138 (×2), 163 (×2), 204, 335; ζ = 3/8*: 19i, 7i (×2), 138 (×2), 163 (×2), 205, 335; ζ = 1/2: 20i, 8i (×2), 138 (×2), 163 (×2), 205, 335."], "on_the_method": {"caveats": ["Stability: there are imaginary modes at 1 of the 14 wavevectors that were calculated.", "The following don't count as values, since they need every mode to be real. With every imaginary mode, which is 0.4% of all, taken as a real one of the same size, the sums over the zone give a mean frequency of 156 cm⁻¹, a zero-point energy of 29.1 meV per atom, and at 298 K an entropy of 35.8 and a heat capacity of 23.6 J/(K·mol of atoms)."]}}, "run_times": {"this_calculation": ["The learned potential PET-OMat, relaxation, and finite-displacement phonons in a supercell (216 atoms, 18 displacements): 17 s on 4 vCPUs (Intel Xeon).", "phonopy, phonon spectrum and thermal properties from given force constants (3 atoms): 1 s on 4 vCPUs (Intel Xeon).", "phonopy, phonon dispersion from given force constants (3 atoms): 1 s on 4 vCPUs (Intel Xeon).", "Together these used 76 vCPU-seconds."]}}